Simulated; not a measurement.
{"formula": "Pd6Pt2Al", "space_group": "C2/m", "property": "electric field gradients and quadrupole couplings", "method": {"name": "r²SCAN", "program": "our DFT code", "known_error": "These runs use's own PAW data, which differ from the ground state's."}, "notes": ["The gradients are for atoms at rest. Vzz is the tensor's principal value of largest size. A coupling is the size of eQVzz/h, for the isotope's tabulated quadrupole moment Q (Stone, IAEA, INDC(NDS)-0833, 2021). A site's number counts its element's sites in the structure's order.", "Spin–orbit coupling is left out, which can move the gradients at and beside Pt. In our tests it moved some heavy elements' by next to nothing, and Bi's in Bi₂Se₃ by over half.", "We haven't compared a gradient at Pt with measurement, so the known error doesn't cover it."], "caution": "Some of these results are doubtful; see the notes after them.", "values": {"sites": {"Pd1": {"Vzz_1e21_V_per_m2": 2.22, "asymmetry": 0.64, "isotope": "105Pd", "quadrupole_coupling_size_MHz": 35.5, "highest_NQR_line_MHz": 9.97}, "Pd2": {"Vzz_1e21_V_per_m2": 3.68, "asymmetry": 0.38, "isotope": "105Pd", "quadrupole_coupling_size_MHz": 58.7, "highest_NQR_line_MHz": 17.2}, "Pd3": {"Vzz_1e21_V_per_m2": 3.95, "asymmetry": 0.28, "isotope": "105Pd", "quadrupole_coupling_size_MHz": 63.1, "highest_NQR_line_MHz": 18.6}, "Pt": {"Vzz_1e21_V_per_m2": -4.13, "asymmetry": 0.26, "Vzz_axis": "at 49° to its shortest bond (to Pd)"}, "Al": {"Vzz_1e21_V_per_m2": -0.9, "asymmetry": 0.1, "isotope": "27Al", "quadrupole_coupling_size_MHz": 3.18, "highest_NQR_line_MHz": 0.952}}}, "structure": {"cell": {"a": 13.956, "b": 2.814, "c": 7.015, "beta": 104.54}, "sites": [["Pd", "4i", 0.0831, 0, 0.6597], ["Pd", "4i", 0.3408, 0, 0.0071], ["Pd", "4i", 0.422, 0, 0.6914], ["Pt", "4i", 0.2491, 0, 0.3312], ["Al", "2a", 0, 0, 0]], "relaxed_in": "r²SCAN", "starting_structure": "a calculated one from the Alexandria database"}, "ground_state": {"method": "r²SCAN", "program": "our DFT code", "energy_above_hull_meV_per_atom": 39, "magnetic_order": "none"}, "notes_on_the_results": {"notes": ["At Pt, a coarser mesh of k-points changes the gradient by 7%.", "By Löwdin's projections in our DFT code, Pt's d orbitals hold 8.97 electrons, and dxy + dx²−y² − (dxz + dyz)/2 − dz² is −0.09, with z along the axis of Vzz. These counts move charge from anions to cations, so they compare only between sites with like neighbours, and to about 0.03 electron. A positive imbalance makes Vzz more positive, but uneven p orbitals, which aren't counted, often outweigh it.", "The gradient at Pd1, Pd2, Pd3 and Pt is what is left of large parts that cancel. In our repeats of gradients over 0.3 × 10²¹ V/m² that passed our other checks, our DFT code's and VASP's sizes differed by over a quarter at 3 of 36 sites of Pd.", "At Pd1, Pd2, Pd3 and Al, a coarser mesh of k-points may change the gradient by up to a quarter, or by 0.04 × 10²¹ V/m² where it is small.", "The remaining notes are on the crystal's structure and ground state.", "Another structure of this formula, one built by analogy with a form of MgPd₆Pt₂, in space group P4_2/mnm, lies 33 meV per atom below the crystal."]}, "run_times": {"this_property": ["Our DFT code, r²SCAN single point with electric field gradients (9 atoms, 3,000 k-points): 64 s on 16 vCPUs (Intel Xeon).", "Our DFT code, r²SCAN single point with electric field gradients on a coarser k-mesh as a check (9 atoms, 1,536 k-points): 2.3 min on 4 vCPUs (Intel Xeon).", "Our DFT code, r²SCAN single point (9 atoms, 648 k-points): 23 s on 16 vCPUs (Intel Xeon).", "Together these used 33 vCPU-minutes."]}}